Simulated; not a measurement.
{"formula": "TiW3", "space_group": "Fm-3m", "property": "core-level shift in X-ray photoemission", "of": {"line": "Ti 2p", "reference": "titanium, in space group 194"}, "method": {"name": "r²SCAN without spin–orbit coupling, with a core electron lifted to the Fermi level on one atom in a supercell of 32 atoms, and the valence electrons relaxed (ΔSCF). Our own script subtracts the reference crystal's result", "program": "VASP 6.6.1", "known_error": "In our tests on 43 lines of metals it missed the measured shifts by 0.3 eV on average, and Pd's and Pt's in intermetallics were about 0.6 too high."}, "notes": ["A positive shift is a higher binding energy than the reference's. The initial-state part is from the level's depth in the ground state, and the screening part is positive where the hole is screened less well than in the reference. Satellites, vibrations and surfaces are left out.", "The level's depth is from the crystal's own cell, and the screening part from two runs of the supercell with the same settings, with the hole and without. There the hole's atom is a species of its own, and the others may have softer PAW files.", "The reference was calculated at its measured structure."], "caution": "The crystal's structure or ground state is in some doubt; see the notes after the results.", "values": {"binding_energy_from_the_fermi_level_eV": 453.12, "binding_energy_shift_eV": -0.68, "initial_state_part_eV": -0.92, "screening_part_eV": 0.25, "counted_from": "the Fermi level", "reference_counted_from": "the Fermi level"}, "structure": {"cell": {"a": 6.32}, "sites": [["Ti", "4a", 0, 0, 0], ["W", "4b", 0.5, 0.5, 0.5], ["W", "8c", 0.25, 0.25, 0.25]], "relaxed_in": "r²SCAN", "starting_structure": "an ordered model of a disordered alloy, made by putting other elements into a structure from the Materials Project or the Crystallography Open Database and relaxing it with the learned potential PET-OMat"}, "ground_state": {"method": "r²SCAN", "program": "our DFT code", "energy_above_hull_meV_per_atom": 35, "magnetic_order": "none"}, "notes_on_the_results": {"notes": ["The remaining notes are on the crystal's structure and ground state.", "Another structure of this formula, one built by analogy with a form of TiMo₃, in space group Immm, lies 12 meV per atom below the crystal."]}, "run_times": {"this_property": ["VASP, r²SCAN ground state with its core levels, 2 runs: 37 s (2 atoms, 6,776 k-points) and 50 s (4 atoms, 15×15×15 k-mesh) on 16 vCPUs (AMD EPYC).", "VASP, r²SCAN ΔSCF core-level binding energy from a ground state and a core-hole run, 2 runs (4×4×4 k-mesh): 6.0 min (32 atoms) and 8.3 min (36 atoms) on 16 vCPUs (AMD EPYC).", "Together these used 4.2 vCPU-hours.", "Its runs, timed or not, include those on its reference."]}}